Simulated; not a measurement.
{"formula": "IrF4", "space_group": "P2_1/c", "property": "refractive index and optical absorption", "method": {"name": "r²SCAN+rVV10 by independent particles, moved to HSE06's gap, without excitons, local fields, phonons or spin–orbit coupling", "program": "The DFT code (and the DFT code for the ground state's spin–orbit coupling)", "known_error": "We have no test on magnets, and in our tests on 54 other crystals with direct gaps over 1.2 eV, it missed the refractive index measured below the gap by 3% on average."}, "notes": ["Spin–orbit coupling, which is left out, may change the gap and this spectrum.", "The onsets share the error of HSE06's gap. In our one test on a magnet of a 4d or 5d metal HSE06's gap was about 2 eV wider than the measured one, and in 44 magnetic insulators of 3d metals it missed by 0.7 eV on average.", "The remaining notes are on the crystal's structure and ground state.", "Without a U, the gap in r²SCAN+rVV10 of a compound with moments on an open d shell can be several times too narrow.", "The magnetic orders were compared without spin–orbit coupling, which is strong on Ir, and can change which is lowest.", "r²SCAN+rVV10 can choose the wrong magnetic order, or give one to a crystal that really has none."], "caution": "Some of these results are doubtful; see the notes after them.", "values": {"refractive_index_at_long_wavelengths": 2.12, "electronic_permittivity": 4.5, "refractive_index_at_589_nm": 2.84, "refractive_index_at_589_nm_by_polarisation": {"at 54° from c": 2.21, "along b": 3.22, "at 25° from a": 2.95}, "birefringence_at_long_wavelengths": 0.249, "birefringence_at_589_nm": 1.011, "abbe_number": null, "onset_of_direct_absorption_at_1_per_μm_eV": 2.05, "onset_above_band_gap_eV": 0.0, "onset_of_direct_absorption_at_10_per_μm_eV": 2.05, "direct_absorption_at_589_nm_per_μm": 33, "efficiency_of_an_ideal_solar_cell_0.5_μm_thick_by_direct_absorption_percent": 16.7}, "structure": {"cell": {"a": 5.265, "b": 4.879, "c": 5.326, "beta": 118.68}, "sites": [["Ir", "2a", 0, 0, 0], ["F", "4e", 0.1338, 0.1695, 0.3856], ["F", "4e", 0.3559, 0.6712, 0.5975]], "relaxed_in": "r²SCAN+rVV10", "starting_structure": "a calculated one from the Open Quantum Materials Database"}, "ground_state": {"method": "r²SCAN+rVV10", "program": "The DFT code, and the DFT code for spin–orbit coupling, in r²SCAN's locally collinear form", "energy_above_hull_meV_per_atom": 32, "magnetic_order": "antiferromagnetic"}, "notes_on_the_results": {"notes": ["Every transition is moved up by 1.53 eV, which makes the least direct gap 2.05 eV, as in HSE06. That is also its band gap.", "The transition across r²SCAN+rVV10's least direct gap is weak: its Kane energy 2|p|²/m is 0.03 eV, as a mean over polarisations. That is summed over the 2 transitions within about 0.03 eV of the lowest. No transition at that point up to 3.0 eV higher has a mean Kane energy of 1 eV. But absorption is strong just above that gap, so the transition across the least direct gap doesn't describe the edge.", "Some polarisation reaches 1 per μm at 2.05 eV, and at 2.33 eV all of them do, a spread of 0.28 eV. The first polarisation lies at 6° from c and the last perpendicular to the bc plane, 85° apart.", "Up to 9 eV, the mean ε₂, smoothed by 0.1 eV, has 5 peaks, of which the lowest in energy and the most prominent are 4.1 at 2.1 eV, 3.4 at 3.1 eV, 2.6 at 4.2 eV and 7.1 at 4.9 eV.", "Light of 589 nm lies above the direct gap, so the index there is the real part of a complex one, which we haven't tested and which can change fast with the wavelength. The mean index doesn't rise from 656 nm to 486, where it is 2.51 and 2.10, so it has no Abbe number.", "The mean indices, the absorption, its onsets and the efficiency are from n and k averaged over the three principal polarisations, whose permittivities are the eigenvalues of the complex tensor. The electronic permittivity is the mean of those eigenvalues in the static limit, and so needn't be the mean index squared. At 589 nm the three polarisations have indices of 2.10, 3.20 and 3.22, and coefficients 4πk/λ of 0.15, 50 and 50 per μm. The principal polarisations aren't all linear here, so their indices differ from those of linear ones, which give the birefringence. The onsets that are given for single polarisations are for linear ones, which needn't be these. Where the polarisations differ much, a real film or powder can be far from their mean, depending on its grains' size and orientation.", "Sunlight (AM1.5G) offers 13.5 mA/cm² above the band gap of 2.05 eV, of which a film 500 nm thick on a mirror, with no reflection at its front, absorbs 10.4. With only the radiative loss of a perfect absorber with that gap, a film's efficiency would be 16.7%. That is as uncertain as the absorption near the edge.", "The shift exceeds the gap that it corrects, so the strength of the absorption near the edge is uncertain. Where that absorption is strong, the index is uncertain too, even at long wavelengths. In a magnet one shift for all transitions is crude, and those within an ion's own shell, which colour many such crystals, are missing. Local fields would lower the index and the absorption most for light polarised perpendicular to its layers. In our tests on four layered semiconductors, that index less the one within the layers was 0.2 to 0.6 too high, so a large birefringence may be half the real one, and a small one many times too small or of the wrong sign. If p, d or f levels of Ir form a band edge, spin–orbit coupling mixes them, which can brighten a weak or forbidden transition, though not one that parity forbids, and can shrink the spread between polarisations.", "The remaining notes are on the crystal's structure and ground state.", "Another structure of this formula, one from the Materials Project in space group Fdd2, lies 32 meV per atom below the crystal.", "Spin–orbit coupling takes the ground state's largest spin moment from 0.44 to 0.27 μB.", "The two runs' gaps are 0.64 eV with the coupling and 0.54 eV without it, and the gap that is given adds that change to the ground state's own. The spins' common axis was held where it started, and another may be lower in energy.", "With spin–orbit coupling, Ir's spin density can point many ways within each atom, and r²SCAN has no unique form for that. The run with it takes the locally collinear form, which follows the spin's direction at each point. The gap and Ir's spin can depend strongly on that choice, and on the code. The projected form, which is the DFT code's default and takes only the spin along one axis, tends to give narrower gaps, and the multicollinear form wider ones. None is known to be the most accurate."]}, "run_times": {"this_property": ["HSE06 single point with band energies (20 atoms, 32 k-points, bands at 9 k-points, spin-polarised): 86 s on 16 vCPUs (Intel Xeon).", "r²SCAN+rVV10 single point with independent-particle optics (20 atoms, 168 k-points, 165 bands, k·p interpolation between the k-points, spin-polarised): 1.7 min on 16 vCPUs (Intel Xeon).", "r²SCAN+rVV10 single point with independent-particle optics (20 atoms, 168 k-points, 1 k-point for the optics, 46 empty bands, spin-polarised): 43 s on 16 vCPUs (Intel Xeon).", "Together these used 62 vCPU-minutes."]}}